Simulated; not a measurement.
{"formula": "BaLaBS4", "space_group": "P2_1/m", "property": "effective masses", "method": {"name": "r²SCAN without spin–orbit coupling or phonons, as the bare bands' conductivity masses, averaged over each edge's carriers at 300 K", "program": "The DFT code and BoltzTraP2 26.3.1", "known_error": "In our tests against HSE06 with spin–orbit coupling, r²SCAN's mean masses were 8% off for the electrons of 12 semiconductors and 13% off for the holes of nine, which were mostly too light."}, "notes": ["A carrier's mass is the harmonic mean over directions.", "The distance to the next band is the least at one k-point, among the states within 0.1 eV of the edge.", "Coordinates of k are in the reciprocal axes of the conventional cell.", "The remaining notes are on the crystal's structure and ground state.", "The gap in r²SCAN is typically 20 to 30% too narrow, by our tests."], "structure": {"cell": {"a": 6.136, "b": 6.484, "c": 8.634, "beta": 108.96}, "sites": [["Ba", "2e", 0.2011, 0.25, 0.4206], ["La", "2e", 0.281, 0.25, 0.9552], ["B", "2e", 0.6961, 0.25, 0.7986], ["S", "2e", 0.8564, 0.25, 0.0383], ["S", "2e", 0.8943, 0.25, 0.6622], ["S", "4f", 0.4991, 0.509, 0.2482]], "relaxed_in": "r²SCAN", "starting_structure": "a calculated one from the Alexandria database"}, "values": {"electron_mass_mₑ": 1.1, "electron_masses_by_direction_mₑ": {"along b": 0.83, "at 3° from c": 0.95, "at 3° from the normal to the bc plane": 1.9}, "electron_density_of_states_mass_mₑ": 1.6, "effective_density_of_conduction_states_at_300_K_per_cm3": 5.1e+19, "conduction_bottom_at": "near k = (0.33, 0, 0.02)", "distance_to_the_next_conduction_band_eV": 0.49, "hole_mass_mₑ": 0.89, "hole_masses_by_direction_mₑ": {"along b": 0.34, "at 6° from the normal to the bc plane": 3.5, "at 6° from c": 6.1}, "hole_density_of_states_mass_mₑ": 1.8, "effective_density_of_valence_states_at_300_K_per_cm3": 6e+19, "valence_top_at": "Γ", "distance_to_the_next_valence_band_eV": 0.14}, "ground_state": {"method": "r²SCAN", "program": "dft", "energy_above_hull_meV_per_atom": 0, "magnetic_order": "none"}, "run_times": {"this_property": ["r²SCAN single point with band energies, 6 runs (14 atoms, 30 k-points): from 10 s (bands at 55 k-points) to 29 s (bands at 320 k-points) on 16 vCPUs (AMD EPYC), summing to 2.0 min.", "r²SCAN single point with band energies (14 atoms, 30 k-points, bands at 1 k-point): 7 s on 4 vCPUs (AMD EPYC).", "BoltzTraP2, band interpolation and Boltzmann transport (14 atoms, 6 bands, 789 irreducible k-points): 29 s on 4 vCPUs (AMD EPYC).", "Together these used 34 vCPU-minutes."]}}